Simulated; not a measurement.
{"formula": "CeAl2", "space_group": "Fd-3m", "property": "relaxed structure and ground state", "method": {"name": "optB88-vdW", "program": "VASP 6.6.1", "in_general": "The crystal is relaxed with density functional theory in VASP, a plane-wave PAW code, using optB88-vdW, a nonlocal van der Waals functional, with spin. DFT starts from a learned potential's guess (PET-MAD or PET-OMat) where that lies near the starting structure, and from the starting structure too where the guess goes far. A few collinear magnetic orders are tried wherever a moment survives, and the relaxation keeps the starting symmetry unless such an order lowers it. All this is at 0 K, for perfectly ordered crystals, without zero-point energy, spin–orbit coupling or a Hubbard U. VASP gives the energies, forces and stresses, and our own optimiser moves the atoms and the cell, with the stress corrected for the finite cutoff.", "caveats": ["A partly filled f shell can have several states, which VASP didn't search, so this one may not be the lowest. We haven't tested this functional against measurements on such crystals."]}, "notes": ["Ce's 4f electrons are in the valence. Functionals often place such levels poorly, and we haven't tested optB88-vdW on them.", "A partly filled f shell can have several states, which VASP didn't search, so this one may not be the lowest. We haven't tested this functional against measurements on such crystals."], "values": {"volume_Å3_per_atom": 21.11, "density_g_per_cm3": 5.09, "formation_energy_eV_per_atom": -0.469, "band_gap_eV": 0.0, "magnetic_order": "ferromagnetic", "net_spin_moment_μB_per_formula_unit": 0.98, "largest_atomic_spin_moment_μB": 0.82}, "structure": {"origin_choice": 2, "cell": {"a": 7.972}, "sites": [["Ce", "8a", 0.125, 0.125, 0.125], ["Al", "16d", 0.5, 0.5, 0.5]], "relaxed_in": "optB88-vdW", "starting_structure": "a measured one from the Crystallography Open Database", "before_relaxation": {"space_group": "Fd-3m", "origin_choice": 2, "cell": {"a": 8.05}, "sites": [["Ce", "8a", 0.125, 0.125, 0.125], ["Al", "16d", 0.5, 0.5, 0.5]]}}, "measured": ["Measured at an unlisted temperature: a = 8.050 Å (Lees and Coles, Journal of Magnetism and Magnetic Materials 116, 386, 1992; COD 1540243). The relaxed volume is 2.9% smaller."], "notes_on_the_results": {"notes": ["Relaxed CeAl₂: space group Fd-3m, 6 atoms in the primitive cell, 21.11 Å³ per atom, 5.09 g/cm³", "Neighbours: Ce has 12 Al at 3.31 Å and 4 Ce at 3.45 Å. Al has 6 Al at 2.82 Å and 6 Ce at 3.31 Å [icosahedron].", "Formation energy: −0.469 eV per atom, from fcc Ce (space group Fm-3m) and fcc Al (space group Fm-3m).", "Magnetism: ferromagnetic, with a net moment of 0.98 μB per formula unit (μ₀M = 0.180 T). The moments within atomic spheres, whose radii are about 0.4 of each atom's shortest bond and so grow with it, are Ce 0.82 μB.", "This is the lowest state found from seven collinear starts. On the structure relaxed from parallel spins, rougher runs with fewer k-points give the states these energies in meV per Ce, by the share of Ce–Ce pairs that are opposed: parallel, 0; 1/4 at 3.45 Å and 7/12 at 6.61 Å, +11.9; 1/4 at 3.45 Å and 3/4 at 6.61 Å, +15.6; half at 3.45 Å and half at 6.61 Å, +16.1. With the full k-points, and relaxed only where that promised a gain, the best other state of short period lies 15.7 meV per Ce higher. An order that turns over less often, as with two layers up and two down, or unevenly, as with one spin in four, lies closer to parallel spins, at +13.5 meV per Ce with the full k-points, but isn't counted as the best other state. The list leaves out further states, from +25 up.", "Band gap (optB88-vdW): none, so it is a metal. The density of states at the Fermi level, averaged over about 0.1 eV, is 2.25 per eV per atom. Its spin polarisation is 67%, in favour of the majority spin."]}, "run_times": {"this_calculation": ["VASP, optB88-vdW single point, 11 runs: from 28 s (6 atoms, 6×6×6 k-mesh, light settings) to 6.5 min (12 atoms, 256 k-points, spin-polarised) on 16 vCPUs, summing to 24 min.", "VASP, optB88-vdW single point, 2 runs (24 atoms, spin-polarised): 8.1 min (64 k-points, light settings) and 12 min (128 k-points) on 32 vCPUs (AMD EPYC).", "The learned potential PET-OMat, finite-difference Hessian to precondition DFT's relaxation (6 atoms): 8 s on 4 vCPUs (AMD EPYC).", "VASP, optB88-vdW relaxation (6 atoms, 6×6×6 k-mesh, spin-polarised, 3 steps): 2.2 min on 16 vCPUs (AMD EPYC).", "VASP, optB88-vdW single point with band energies (6 atoms, 8×8×8 k-mesh, bands at 45 k-points, spin-polarised): 1.8 min on 16 vCPUs (AMD EPYC).", "Together these used 18 vCPU-hours."]}}